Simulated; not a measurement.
{"formula": "Ti8Al2C3N3", "space_group": "P-3m1", "property": "electric field gradients and quadrupole couplings", "method": {"name": "r²SCAN", "program": "dft", "known_error": "In our tests on 74 crystals, 83 quadrupole couplings of various elements lay typically 10% from the measured ones, and within 25% four times in five, though small ones can be far off."}, "notes": ["The gradients are for atoms at rest. Vzz is the tensor's principal value of largest size. A coupling is the size of eQVzz/h, for the isotope's tabulated quadrupole moment Q (Stone, IAEA, INDC(NDS)-0833, 2021). A site's number counts its element's sites in the structure's order."], "caution": "Some of these results are doubtful; see the notes after them.", "structure": {"cell": {"a": 3.031, "c": 23.427}, "sites": [["Ti", "2c", 0, 0, 0.1552], ["Ti", "2c", 0, 0, 0.3482], ["Ti", "2d", "1/3", "2/3", 0.0516], ["Ti", "2d", "1/3", "2/3", 0.447], ["Al", "2d", "1/3", "2/3", 0.2527], ["C", "1a", 0, 0, 0], ["C", "2d", "1/3", "2/3", 0.8909], ["N", "1b", 0, 0, 0.5], ["N", "2d", "1/3", "2/3", 0.6041]], "relaxed_in": "r²SCAN", "starting_structure": "a calculated one from the Open Quantum Materials Database"}, "values": {"sites": {"Ti1": {"Vzz_1e21_V_per_m2": 3.29, "asymmetry": 0.0, "isotope": "49Ti", "quadrupole_coupling_size_MHz": 19.6, "highest_NQR_line_MHz": 4.21}, "Ti2": {"Vzz_1e21_V_per_m2": 1.08, "asymmetry": 0.0, "isotope": "49Ti", "quadrupole_coupling_size_MHz": 6.42, "highest_NQR_line_MHz": 1.38}, "Ti3": {"Vzz_1e21_V_per_m2": 0.11, "asymmetry": 0.0, "isotope": "49Ti", "quadrupole_coupling_size_MHz": 0.636, "highest_NQR_line_MHz": 0.136}, "Ti4": {"Vzz_1e21_V_per_m2": -0.13, "asymmetry": 0.0, "isotope": "49Ti", "quadrupole_coupling_size_MHz": 0.785, "highest_NQR_line_MHz": 0.168}, "Al": {"Vzz_1e21_V_per_m2": -4.22, "asymmetry": 0.0, "Vzz_axis": "along c", "isotope": "27Al", "quadrupole_coupling_size_MHz": 15.0, "highest_NQR_line_MHz": 4.49}, "C1": {"Vzz_1e21_V_per_m2": 0.54, "asymmetry": 0.0}, "C2": {"Vzz_1e21_V_per_m2": 0.54, "asymmetry": 0.0}, "N1": {"Vzz_1e21_V_per_m2": -0.49, "asymmetry": 0.0, "isotope": "14N", "quadrupole_coupling_size_MHz": 0.24, "highest_NQR_line_MHz": 0.18}, "N2": {"Vzz_1e21_V_per_m2": -0.01}}}, "ground_state": {"method": "r²SCAN", "program": "dft", "energy_above_hull_meV_per_atom": 23, "magnetic_order": "none"}, "notes_on_the_results": {"notes": ["By Löwdin's projections, Al's p orbital along the axis of Vzz holds 1.05 electrons, and the two across it 0.69 each on average. These counts move charge from anions to cations, so they compare only between sites with like neighbours, and to about 0.03 electron. In our tests such counts followed large changes of a gradient, but not always those of about 10%.", "At Ti1, Ti2, Ti3, Ti4, C1, C2, N1 and N2, a coarser mesh of k-points may change the gradient by up to a quarter, or by 0.04 × 10²¹ V/m² where it is small.", "At N2 the asymmetry comes out as 0.00, and 14N's coupling and highest NQR line as 0.0052 and 0.0039 MHz. Only Vzz is given as a value, and it shows only that the gradient is near zero, since in a metal so small a one may be mostly the k-mesh's noise."]}, "run_times": {"this_property": ["r²SCAN single point with electric field gradients, 2 runs (16 atoms): 10 s (576 k-points) and 19 s (1,089 k-points) on 16 vCPUs (AMD EPYC).", "r²SCAN single point (16 atoms, 576 k-points): 13 s on 16 vCPUs (AMD EPYC).", "Together these used 11 vCPU-minutes."]}}